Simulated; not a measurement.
{"formula": "Yb5Ru19P12", "space_group": "P-62m", "property": "magnetic ground state among collinear orders", "method": {"name": "r²SCAN", "program": "dft", "known_error": "On compounds of Ce, Yb and the actinides in our tests, it told rightly whether a magnet has a net moment or is an antiferromagnet in 29 of 41, and gave moments to 30 of 43 that have no magnetic order. Its competing phases and elements may have used any of our builds. Put on one zero, their energies agreed within 0.13 meV per atom in nine of ten, but about one magnetic run in fifty ended in another state."}, "notes": ["The moments are spins alone, and a site's is that within a sphere whose radius is about 0.4 of its atom's shortest bond.", "A label such as Yb1 counts that element's sites, in the structure's order.", "The values with spin–orbit coupling rest on a further run, with no atom moved and the spins started along c. All the others leave it out.", "r²SCAN binds trivalent Yb too weakly, by about 0.6 eV for each Yb atom beyond its usual error, and divalent YbCl₂ by 0.4, in our tests against measurement. It also puts Yb's filled 4f levels too high, which narrows the gap of a compound of divalent Yb or closes it."], "caution": "Some of these results are doubtful; see the notes after them.", "structure": {"cell": {"a": 12.431, "c": 3.955}, "sites": [["Yb", "2c", "1/3", "2/3", 0], ["Yb", "3g", 0.1823, 0, 0.5], ["Ru", "1a", 0, 0, 0], ["Ru", "3f", 0.5549, 0, 0], ["Ru", "3g", 0.7164, 0, 0.5], ["Ru", "6j", 0.1852, 0.807, 0], ["Ru", "6k", 0.1252, 0.4918, 0.5], ["P", "3f", 0.3737, 0, 0], ["P", "3f", 0.8149, 0, 0], ["P", "6k", 0.172, 0.6942, 0.5]], "relaxed_in": "r²SCAN", "starting_structure": "a calculated one from the Materials Project"}, "values": {"magnetic_order": "ferromagnetic", "kind_of_order_is_decided_in_this_method": false, "net_moment_μB_per_formula_unit": 2.8, "magnetisation_T": 0.062, "site_moments_μB": {"Yb1": 0.41, "Yb2": [0.38, 0.34], "Ru1": 0.2, "Ru2": [0.11, 0.06], "Ru4": 0.04}, "spin_polarisation_at_fermi_level_percent": -42, "with_spin_orbit": {"sizes_of_spin_moments_μB": {"Yb": 0.26, "Ru": {"from": 0.0, "to": 0.17}}, "net_spin_moment_μB_per_formula_unit": 1.91}, "without_it_on_the_same_k_points": {"sizes_of_spin_moments_μB": {"Yb": 0.38, "Ru": {"from": 0.0, "to": 0.21}}, "net_spin_moment_μB_per_formula_unit": 2.77}, "list_of_orders": [{"order": "parallel spins", "energy_meV_per_magnetic_atom": -3.7}, {"order": "spins opposed in 2/3 of the Yb2–Yb2 pairs at 3.93 Å, none of the Yb1–Yb1 pairs at 3.96 Å and 1/3 of the Yb1–Yb2 pairs at 5.69 Å (0.1 μB on Ru)", "energy_meV_per_magnetic_atom": -2.0}, {"order": "spins opposed in 2/3 of the Yb2–Yb2 pairs at 3.93 Å, none of the Yb1–Yb1 pairs at 3.96 Å and half of the Yb1–Yb2 pairs at 5.69 Å (0.1 μB on Ru)", "energy_meV_per_magnetic_atom": -1.9}]}, "ground_state": {"method": "r²SCAN", "program": "dft", "energy_above_hull_meV_per_atom": 0}, "notes_on_the_results": {"notes": ["By their coarse meshes of k-points, the list's energies can be several meV off.", "The polarisation is averaged over about 0.1 eV, and is negative since it favours the minority spin.", "The magnetic order is undecided, since the lowest states are too close to rank with confidence. One of them has a net moment of 0.7 μB per formula unit, and the values are for another. DFT often gives a metal weak moments that the real one lacks, so this one's may not be real.", "This is the lowest state found from 18 collinear starts. The list's distances and energies, per Yb, are from rougher runs with fewer k-points, on the structure relaxed from parallel spins. The lowest of them is this state. The list leaves out further states, from −1.4 up.", "Spin–orbit coupling takes the ground state's density of states at the Fermi level from 0.96 to 1.28 per eV per atom. So large a change may come from a sharp peak, and is then unreliable."]}}